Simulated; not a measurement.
{"formula": "AgMg2GaS4", "space_group": "I-42m", "property": "point defect", "of": {"defect": "Ag on Mg's site"}, "method": {"name": "r²SCAN supercell at one k-point, searched from several starting structures in PBEsol, corrected for its size, and set against HSE06's band edges", "program": "VASP 6.6.1, with our DFT code for the band edges and the permittivity, and pydefect 0.10.1 for the correction", "known_error": "This sort of defect wasn't checked systematically, but donors' levels deeper than 0.1 eV were 0.4 eV from measured ones on average, and anion vacancies' 0.6 eV; formation energies were 0.5 eV off for Schottky and Frenkel pairs, nearly all in halides, and a like calculation of neutral oxygen vacancies was 0.8 eV off."}, "notes": ["The remaining notes are on the crystal's structure and ground state.", "r²SCAN puts Cu's and Ag's filled d levels too high, so such a compound's gap is typically 0.6 to 1.1 eV too narrow, and can close."], "caution": "Some of these results are doubtful; see the notes after them.", "structure": {"cell": {"a": 5.737, "c": 10.749}, "sites": [["Ag", "2a", 0, 0, 0], ["Mg", "4d", 0, 0.5, 0.25], ["Ga", "2b", 0, 0, 0.5], ["S", "8i", 0.2285, 0.2285, 0.3763]], "relaxed_in": "r²SCAN", "starting_structure": "a calculated one from the Alexandria database"}, "values": {"host_band_gap_eV": 3.27, "stable_charges": [1, 0, -1], "transition_levels": [{"charges": "+1/0", "above_valence_band_eV": 0.45, "below_conduction_band_eV": 2.82}, {"charges": "0/-1", "above_valence_band_eV": 1.14, "below_conduction_band_eV": 2.13}], "formation_energy_with_fermi_level_at_valence_band_top_eV": {"+2": 0.77, "+1": 0.26, "0": 0.7, "-1": 1.84}, "formation_energy_with_fermi_level_in_mid_gap_eV": 0.21, "growth_for_these_energies": {"favours_the_defect": "most", "chemical_potentials_from_elements_at_0_K_eV": {"Ag": -0.17, "Mg": -3.32}, "in_equilibrium_with": ["the phases into which the crystal would decompose, in its place", "solid MgS from the Materials Project", "solid AgS₂ (structure by analogy)", "solid Ag₂S from the Materials Project"]}, "opposite_growth": {"chemical_potentials_from_elements_at_0_K_eV": {"Ag": 0.0, "Mg": -2.51}, "in_equilibrium_with": ["the phases into which the crystal would decompose, in its place", "elemental Ag", "solid AgGaS₂ from the Materials Project", "solid MgGa₂S₄ from the Materials Project"], "adds_to_formation_energy_eV": 0.64}, "unpaired_electrons": {"+1": null, "0": 1, "-1": 0}, "capture_of_a_carrier": {"charge_before": 0, "captures": "electron", "zero_phonon_line_eV": 2.13, "relaxation_energy_eV": 0.19, "mean_phonon_energy_meV": null, "huang_rhys_factor": null, "classical_barrier_to_nonradiative_capture_eV": null, "emission_peak_if_radiative_eV": 1.94, "emission_width_at_300_K_eV": 0.23}}, "ground_state": {"method": "r²SCAN", "program": "our DFT code", "energy_above_hull_meV_per_atom": 12, "magnetic_order": "none"}, "notes_on_the_results": {"notes": ["Charges from +3 to −3 were calculated, in a supercell of 48 atoms whose images lie 10.5 Å apart. There, at one mean-value k-point, away from Γ, VASP relaxed 19 defect structures with PBEsol, and then, with r²SCAN, the best at each charge that the defect held. A relaxation stops, often at its first step in the second functional, once it is predicted to gain under 4 meV more in the first or 8 meV in the second, and that gain is counted. One that runs out of steps may have up to 50 meV left. The size correction (after Kumagai and Oba) uses a static permittivity of 7.3.", "Aligned by the mean electrostatic potential, HSE06's valence-band top lies 0.54 eV below r²SCAN's, and its conduction-band bottom 0.13 eV above r²SCAN's, whose gap is 2.60 eV with the supercell's settings. Unless it is said below, a deep level stays put while those edges move, so its depth changes by that edge's shift.", "At a charge of −1, it has 4 S at 2.54 Å, where Mg had 4 S at 2.45 Å. At a charge of 0, with one unpaired electron and 59% of the atoms' spin on one Ag and four S, it has 4 S at 2.52 Å, where Mg had 4 S at 2.45 Å. At a charge of +1, with two unpaired electrons and 68% of the atoms' spin on four Ag and four S, it has 4 S at 2.51 Å, where Mg had 4 S at 2.45 Å.", "These energies put the crystal 12 meV per atom above its competing phases of other formulas, which is within the functional's error, so it is taken as level with them, which narrows the chemical potentials' range or fixes them.", "At a charge of 0 the defect can capture an electron from the conduction-band bottom, which frees 2.13 eV. The atoms then move, by 1.2 amu^½ Å in mass-weighted distance, and give 0.19 eV to phonons, so the emission peaks at 1.94 eV. Of that relaxation, 0.12 eV is the correction for the cell's size, mostly for the ions' polarisation beyond it. The motion and its forces are only those within the cell. They relax too little within the cell for the phonons' energy to be told from noise, but by a classical estimate the band is 0.23 eV wide at half its height at 300 K. As it came, that energy is 37 meV, for a Huang–Rhys factor of 5.2, which is only for information. The two states' parabolas cross 4.9 eV up, which is the classical barrier to capture without light. Any error in HSE06's gap passes into these energies. This isn't the light of a transition within Ag's own d or f shells, which wasn't calculated. With so little relaxation the barrier can't be told from noise either. In our tests in GaN, this method's emission peaks were 0.15 to 0.9 eV too low.", "Where Ag has a partly filled d or f shell, its levels are less sure, since r²SCAN misplaces such a shell. The spin isn't settled, since with no unpaired electrons the charge of +1 lies only about 0.02 eV higher than with two.", "With the Fermi level less than 1.43 eV below the conduction-band bottom its energy is below zero, so it would form until it had pushed the Fermi level back.", "At a charge of +2, where it isn't stable, the last carriers may be the band's own, which only so small a cell holds near the defect. The level (+1/0) lies inside r²SCAN's own valence band, and would leave the gap if it moved with that edge to HSE06's. Each charge's spin was chosen at a k-point that splits degenerate levels, and in PBEsol unless another came close there, so a higher one may be the true one. Only the nearest neighbours are listed, so longer bonds may be left out. HSE06 often makes so wide a gap too narrow, by a few tenths of an eV or, in the widest, by over 2 eV, so levels may lie further from one edge or both than is given, and one just inside the true gap may be missed. The edges' error also passes into the formation energies of charged states, and of those with a shallow or localised carrier."]}, "run_times": {"this_property": ["Our DFT code, r²SCAN single point (8 atoms, 75 k-points): 8 s on 4 vCPUs (Intel Xeon Platinum 8488C).", "Our DFT code, HSE06 single point with band energies (8 atoms, 75 k-points, bands at 1 k-point): 30 s on 16 vCPUs (AMD EPYC).", "Our DFT code, r²SCAN single point with band energies (8 atoms, 5×5×5 k-mesh, bands at 4 k-points): 5 s on 4 vCPUs (Intel Xeon 6975P-C).", "Our DFT code, r²SCAN DFPT Γ-point phonons, permittivity and Born charges with their ground state (8 atoms, 5×5×5 k-mesh, further k-points of its own for the field's response): 43 s on 4 vCPUs (AMD EPYC 9R45).", "pydefect, finite-size charge corrections, 30 runs: 2 to 4 s each on 4 vCPUs, summing to 81 s.", "Its runs, timed or not, include those on the perfect crystal, and any on an element, but not those behind its hull of competing phases."]}}